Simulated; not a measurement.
{"formula": "Y4GaSe2S", "space_group": "P2/m", "property": "Bader charges", "method": {"name": "r²SCAN, with Bader's analysis of the density", "program": "our DFT code", "known_error": "In our tests on over 100 crystals, our DFT code's and VASP's mean charges of an element differed by 0.01 e in the median, and by about 0.3 e at most, in perchlorates, where our DFT code's match a calculation with all the electrons."}, "notes": ["Sites are numbered by element in the order of the structure's list, and are given only where an element's atoms differ by 0.05 e or more.", "A Bader charge is not an oxidation state: in a salt it's usually smaller, and in an alloy it also counts how the atoms share the space.", "Our own script averages the atoms' charges, and gives any maximum of the density on a bond between two like atoms of a non-metal or metalloid to those atoms.", "Electrons between the atoms, as in an electride, count as an atom's unless the density has a maximum there."], "values": {"mean_charges_e": {"Y": 1.71, "Ga": -2.13, "Se": -1.54, "S": -1.64}, "charges_of_unlike_sites_e": {"Y1": 1.74, "Y2": 1.69}, "mean_basin_volumes_Å3": {"Y": 16.2, "Ga": 33.2, "Se": 32.2, "S": 28.7}}, "structure": {"cell": {"a": 7.052, "b": 4.022, "c": 7.124, "beta": 109.03}, "sites": [["Y", "2m", 0.2512, 0, 0.7658], ["Y", "2n", 0.2452, 0.5, 0.2392], ["Ga", "1a", 0, 0, 0], ["Se", "1f", 0, 0.5, 0.5], ["Se", "1g", 0.5, 0, 0.5], ["S", "1e", 0.5, 0.5, 0]], "relaxed_in": "r²SCAN", "starting_structure": "a calculated one from the Alexandria database"}, "ground_state": {"method": "r²SCAN", "program": "our DFT code", "energy_above_hull_meV_per_atom": 22, "magnetic_order": "none"}, "run_times": {"this_property": ["Our DFT code, r²SCAN single point with Bader charges (8 atoms, 432 k-points): 11 s on 16 vCPUs (AMD EPYC)."]}}